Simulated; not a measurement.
{"material": "Pd(001) on V-ended V₂AlC(0001) (211 MAX structure)", "family": "metal films on ceramics with which they would react", "design": {"metal": "Pd(001)", "substrate": "V2AlC(0001):V"}, "interface": "Pd(001) on V-ended V₂AlC(0001) (211 MAX structure)", "metal_structure": "fcc", "model": "A clean film on a clean face, at 0 K. It is strained to a common cell with at least six of its atoms to a layer, and never to a smaller one or a multiple of that, even where the two lattices match, so it usually meets the face at many different sites. The work of adhesion is the work to part them, or twice the metal's surface energy if that is less. The contact angle follows from it by the Young–Dupré equation.", "method": "r²SCAN+rVV10 with PAW at 450 eV, in the DFT code. The learned potential PET-MAD searched for the face's reconstruction and the film's placing, and DFT relaxed the lowest that it found, with the ceramic's lower half held and the film's outer layers rigid. There is no dipole correction. Each material's crystal and surface energy, and an insulator's band edges, were calculated once beforehand, and aren't among this design's timed runs.", "check_against_measurements": {"summary": "This method failed its check. On 45 pairs that would react, changes in the work of adhesion were 1.3 J/m² from those of liquid drops, mostly read at second hand, where 0.45 was allowed and predicting none gives 0.94. Under half of the large changes had the right sign. The drops' works were divided by 0.78, for temperature. A real drop lies on the products of its reaction, while this film lies on the unreacted crystal. The angle was not scored, and the height and any barrier are unchecked.", "properties": {}}, "warnings": ["This face's ending names its highest atoms, or an ionic crystal's highest cation, which needn't make up its whole outer plane."], "work_of_adhesion_J_per_m2": 4.2, "work_to_part_J_per_m2": 5.14, "work_to_part_before_sides_relax_J_per_m2": 5.3, "work_to_part_by_PET_MAD_J_per_m2": 4.78, "given_back_as_sides_relax_J_per_m2": {"film": 0.09, "ceramic": 0.08}, "contact_angle_degrees": 0, "metal_surface_energy_J_per_m2": 2.1, "ceramic_surface_energy_mean_of_both_faces_J_per_m2": 2.72, "first_layer_above_highest_ceramic_atom_angstrom": 2.05, "first_layer_to_nearest_ceramic_atom": {"Pd–Al": {"least_angstrom": 6.56, "mean_angstrom": 6.59, "film_atoms": 11, "film_atoms_near_the_least": 11, "near_means_within_angstrom": 0.35}, "Pd–V": {"least_angstrom": 2.27, "mean_angstrom": 2.42, "film_atoms": 11, "film_atoms_near_the_least": 11, "near_means_within_angstrom": 0.35}, "Pd–C": {"least_angstrom": 3.21, "mean_angstrom": 3.38, "film_atoms": 11, "film_atoms_near_the_least": 10, "near_means_within_angstrom": 0.35}}, "in_the_top_angstrom_of_a_cell_of_the_bare_face": "1 V", "area_angstrom2": 86.2, "film_principal_strains": [0.0466, -0.0112], "angle_as_laid_between_film_shortest_in_plane_bond_and_face_shortest_repeat_degrees": 13.9, "k_mesh": [3, 3, 1], "crystals": ["V₂AlC is indexed in P63/mmc, with a = 2.880 Å, c = 13.098 Å, as DFT relaxed it. It started from the Materials Project's entry mp-1025497, which PET-MAD relaxed first."], "structure_relaxed_by_PET_MAD": {"cell_angstrom": [[-8.64, 0.0, 0.0], [2.88, -9.977, 0.0], [0.0, 0.0, 29.973]], "elements": ["Al", "Al", "Al", "Al", "Al", "Al", "Al", "Al", "Al", "Al", "Al", "Al", "V", "V", "V", "V", "V", "V", "V", "V", "V", "V", "V", "V", "C", "C", "C", "C", "C", "C", "C", "C", "C", "C", "C", "C", "V", "V", "V", "V", "V", "V", "V", "V", "V", "V", "V", "V", "Al", "Al", "Al", "Al", "Al", "Al", "Al", "Al", "Al", "Al", "Al", "Al", "V", "V", "V", "V", "V", "V", "V", "V", "V", "V", "V", "V", "C", "C", "C", "C", "C", "C", "C", "C", "C", "C", "C", "C", "V", "V", "V", "V", "V", "V", "V", "V", "V", "V", "V", "V", "Pd", "Pd", "Pd", "Pd", "Pd", "Pd", "Pd", "Pd", "Pd", "Pd", "Pd", "Pd", "Pd", "Pd", "Pd", "Pd", "Pd", "Pd", "Pd", "Pd", "Pd", "Pd", "Pd", "Pd", "Pd", "Pd", "Pd", "Pd", "Pd", "Pd", "Pd", "Pd", "Pd", "Pd", "Pd", "Pd", "Pd", "Pd", "Pd", "Pd", "Pd", "Pd", "Pd", "Pd"], "positions_angstrom": [[-4.319, -5.821, 5.5], [-5.759, -3.327, 5.5], [-7.199, -0.832, 5.5], [-1.439, -5.821, 5.5], [-2.879, -3.327, 5.5], [-4.319, -0.832, 5.5], [-2.879, -8.315, 5.5], [1.441, -5.821, 5.5], [0.001, -3.327, 5.5], [-1.439, -0.832, 5.5], [0.001, -8.315, 5.5], [-5.759, -8.315, 5.5], [-2.88, -6.651, 7.651], [-4.32, -4.157, 7.651], [-5.76, -1.663, 7.651], [-0.0, -6.651, 7.651], [-1.44, -4.157, 7.651], [-2.88, -1.663, 7.651], [-1.44, -9.145, 7.651], [-5.76, -6.651, 7.651], [-7.2, -4.157, 7.651], [-0.0, -1.663, 7.651], [1.44, -9.145, 7.651], [-4.32, -9.145, 7.651], [-4.32, -7.482, 8.779], [-5.76, -4.988, 8.779], [-7.2, -2.494, 8.779], [-1.44, -7.482, 8.779], [-2.88, -4.988, 8.779], [-4.32, -2.494, 8.779], [-5.76, -0.0, 8.779], [1.44, -7.482, 8.779], [-0.0, -4.988, 8.779], [-1.44, -2.494, 8.779], [-2.88, -0.0, 8.779], [-0.0, -0.0, 8.779], [-4.32, -5.82, 9.905], [-5.76, -3.326, 9.905], [-7.2, -0.831, 9.905], [-1.44, -5.82, 9.905], [-2.88, -3.326, 9.905], [-4.32, -0.831, 9.905], [-2.88, -8.314, 9.905], [1.44, -5.82, 9.905], [0.0, -3.326, 9.905], [-1.44, -0.831, 9.905], [0.0, -8.314, 9.905], [-5.76, -8.314, 9.905], [-2.875, -6.659, 12.07], [-4.32, -4.15, 12.072], [-5.769, -1.663, 12.082], [0.001, -6.656, 12.069], [-1.434, -4.155, 12.074], [-2.886, -1.658, 12.077], [-1.449, -9.153, 12.075], [-5.76, -6.655, 12.068], [-7.2, -4.154, 12.076], [-0.003, -1.664, 12.082], [1.434, -9.151, 12.073], [-4.325, -9.156, 12.078], [-4.304, -5.818, 14.221], [-5.761, -3.319, 14.268], [-7.21, -0.848, 14.291], [-1.419, -5.823, 14.244], [-2.86, -3.316, 14.245], [-4.348, -0.84, 14.272], [-2.888, -8.338, 14.259], [1.44, -5.82, 14.24], [0.016, -3.32, 14.275], [-1.44, -0.835, 14.269], [-0.024, -8.331, 14.245], [-5.767, -8.33, 14.245], [-4.315, -7.476, 15.36], [-5.734, -4.99, 15.369], [-7.206, -2.512, 15.428], [-1.462, -7.495, 15.385], [-2.836, -4.976, 15.339], [-4.32, -2.51, 15.402], [-5.797, -0.021, 15.423], [1.437, -7.482, 15.374], [0.015, -4.999, 15.383], [-1.424, -2.488, 15.391], [-2.911, -0.01, 15.398], [-0.019, 0.004, 15.403], [-2.886, -6.624, 16.464], [-4.268, -4.19, 16.469], [-5.775, -1.698, 16.567], [-0.008, -6.686, 16.475], [-1.396, -4.141, 16.519], [-2.891, -1.67, 16.48], [-1.486, -9.161, 16.532], [-5.748, -6.651, 16.438], [-7.172, -4.199, 16.517], [0.002, -1.641, 16.568], [1.39, -9.124, 16.48], [-4.356, -9.12, 16.518], [-0.349, -8.401, 18.585], [-4.159, -1.149, 18.593], [-1.648, -2.208, 18.6], [-2.533, -4.961, 18.575], [-3.111, -7.742, 18.597], [-3.897, -10.394, 18.631], [-5.132, -3.866, 18.635], [-5.758, -6.682, 18.705], [2.203, -9.469, 18.662], [-7.704, -2.999, 18.64], [0.236, -5.651, 18.62], [1.176, -7.582, 20.625], [0.401, -10.31, 20.587], [0.105, -1.265, 20.622], [-0.735, -3.971, 20.592], [-1.457, -6.686, 20.567], [-2.188, -9.402, 20.589], [-3.324, -3.051, 20.578], [-4.075, -5.774, 20.615], [-4.817, -8.51, 20.621], [-5.909, -2.124, 20.616], [-6.718, -4.849, 20.626], [-0.542, -8.495, 22.527], [-4.208, -1.24, 22.527], [-1.589, -2.146, 22.527], [-2.375, -4.867, 22.527], [-3.16, -7.588, 22.527], [-3.946, -10.309, 22.527], [-4.993, -3.96, 22.527], [-5.778, -6.681, 22.527], [2.076, -9.402, 22.527], [-7.611, -3.053, 22.527], [0.243, -5.774, 22.527], [1.16, -7.588, 24.473], [0.374, -10.309, 24.473], [0.112, -1.24, 24.473], [-0.673, -3.96, 24.473], [-1.458, -6.681, 24.473], [-2.244, -9.402, 24.473], [-3.291, -3.053, 24.473], [-4.077, -5.774, 24.473], [-4.862, -8.495, 24.473], [-5.909, -2.146, 24.473], [-6.695, -4.867, 24.473]]}, "structure_relaxed_by_DFT": {"cell_angstrom": [[-8.64, 0.0, 0.0], [2.88, -9.977, 0.0], [0.0, 0.0, 29.973]], "elements": ["Al", "Al", "Al", "Al", "Al", "Al", "Al", "Al", "Al", "Al", "Al", "Al", "V", "V", "V", "V", "V", "V", "V", "V", "V", "V", "V", "V", "C", "C", "C", "C", "C", "C", "C", "C", "C", "C", "C", "C", "V", "V", "V", "V", "V", "V", "V", "V", "V", "V", "V", "V", "Al", "Al", "Al", "Al", "Al", "Al", "Al", "Al", "Al", "Al", "Al", "Al", "V", "V", "V", "V", "V", "V", "V", "V", "V", "V", "V", "V", "C", "C", "C", "C", "C", "C", "C", "C", "C", "C", "C", "C", "V", "V", "V", "V", "V", "V", "V", "V", "V", "V", "V", "V", "Pd", "Pd", "Pd", "Pd", "Pd", "Pd", "Pd", "Pd", "Pd", "Pd", "Pd", "Pd", "Pd", "Pd", "Pd", "Pd", "Pd", "Pd", "Pd", "Pd", "Pd", "Pd", "Pd", "Pd", "Pd", "Pd", "Pd", "Pd", "Pd", "Pd", "Pd", "Pd", "Pd", "Pd", "Pd", "Pd", "Pd", "Pd", "Pd", "Pd", "Pd", "Pd", "Pd", "Pd"], "positions_angstrom": [[-4.319, -5.821, 5.5], [-5.759, -3.327, 5.5], [-7.199, -0.832, 5.5], [-1.439, -5.821, 5.5], [-2.879, -3.327, 5.5], [-4.319, -0.832, 5.5], [-2.879, -8.315, 5.5], [1.441, -5.821, 5.5], [0.001, -3.327, 5.5], [-1.439, -0.832, 5.5], [0.001, -8.315, 5.5], [-5.759, -8.315, 5.5], [-2.88, -6.651, 7.651], [-4.32, -4.157, 7.651], [-5.76, -1.663, 7.651], [-0.0, -6.651, 7.651], [-1.44, -4.157, 7.651], [-2.88, -1.663, 7.651], [-1.44, -9.145, 7.651], [-5.76, -6.651, 7.651], [-7.2, -4.157, 7.651], [-0.0, -1.663, 7.651], [1.44, -9.145, 7.651], [-4.32, -9.145, 7.651], [-4.32, -7.482, 8.779], [-5.76, -4.988, 8.779], [-7.2, -2.494, 8.779], [-1.44, -7.482, 8.779], [-2.88, -4.988, 8.779], [-4.32, -2.494, 8.779], [-5.76, -0.0, 8.779], [1.44, -7.482, 8.779], [-0.0, -4.988, 8.779], [-1.44, -2.494, 8.779], [-2.88, -0.0, 8.779], [-0.0, -0.0, 8.779], [-4.32, -5.82, 9.905], [-5.76, -3.326, 9.905], [-7.2, -0.831, 9.905], [-1.44, -5.82, 9.905], [-2.88, -3.326, 9.905], [-4.32, -0.831, 9.905], [-2.88, -8.314, 9.905], [1.44, -5.82, 9.905], [0.0, -3.326, 9.905], [-1.44, -0.831, 9.905], [0.0, -8.314, 9.905], [-5.76, -8.314, 9.905], [-2.869, -6.66, 12.046], [-4.317, -4.144, 12.047], [-5.766, -1.66, 12.056], [0.008, -6.656, 12.046], [-1.431, -4.154, 12.05], [-2.885, -1.652, 12.053], [-1.442, -9.152, 12.052], [-5.755, -6.651, 12.044], [-7.196, -4.152, 12.05], [-0.003, -1.661, 12.056], [1.437, -9.146, 12.051], [-4.321, -9.153, 12.053], [-4.302, -5.812, 14.169], [-5.753, -3.315, 14.217], [-7.21, -0.836, 14.236], [-1.413, -5.82, 14.194], [-2.859, -3.305, 14.193], [-4.344, -0.833, 14.23], [-2.883, -8.326, 14.212], [1.446, -5.818, 14.193], [0.02, -3.315, 14.22], [-1.447, -0.82, 14.217], [-0.025, -8.325, 14.21], [-5.768, -8.315, 14.197], [-4.312, -7.468, 15.3], [-5.731, -4.981, 15.31], [-7.207, -2.506, 15.368], [-1.461, -7.483, 15.342], [-2.833, -4.968, 15.28], [-4.315, -2.507, 15.349], [-5.799, -0.017, 15.372], [1.446, -7.469, 15.319], [0.015, -4.988, 15.33], [-1.42, -2.481, 15.33], [-2.906, -0.004, 15.355], [-0.015, 0.01, 15.343], [-2.892, -6.615, 16.404], [-4.266, -4.188, 16.405], [-5.778, -1.7, 16.497], [0.006, -6.676, 16.413], [-1.406, -4.133, 16.452], [-2.885, -1.666, 16.428], [-1.488, -9.16, 16.471], [-5.728, -6.634, 16.386], [-7.176, -4.19, 16.446], [-0.005, -1.636, 16.497], [1.408, -9.11, 16.419], [-4.353, -9.115, 16.452], [-0.364, -8.383, 18.489], [-4.155, -1.138, 18.503], [-1.632, -2.239, 18.526], [-2.52, -4.953, 18.5], [-3.123, -7.724, 18.514], [-3.898, -10.379, 18.544], [-5.102, -3.883, 18.56], [-5.817, -6.72, 18.655], [2.162, -9.525, 18.591], [-7.672, -2.991, 18.559], [0.198, -5.629, 18.544], [1.15, -7.599, 20.537], [0.388, -10.321, 20.497], [0.114, -1.264, 20.525], [-0.715, -3.96, 20.503], [-1.47, -6.681, 20.471], [-2.204, -9.403, 20.484], [-3.319, -3.061, 20.486], [-4.093, -5.782, 20.505], [-4.838, -8.516, 20.506], [-5.903, -2.134, 20.506], [-6.718, -4.862, 20.512], [-0.545, -8.499, 22.409], [-4.21, -1.244, 22.409], [-1.592, -2.151, 22.409], [-2.378, -4.872, 22.409], [-3.163, -7.592, 22.409], [-3.948, -10.313, 22.409], [-4.996, -3.965, 22.409], [-5.781, -6.686, 22.409], [2.073, -9.406, 22.409], [-7.614, -3.058, 22.409], [0.241, -5.779, 22.409], [1.157, -7.592, 24.355], [0.372, -10.313, 24.355], [0.11, -1.244, 24.355], [-0.676, -3.965, 24.355], [-1.461, -6.686, 24.355], [-2.247, -9.406, 24.355], [-3.294, -3.058, 24.355], [-4.079, -5.779, 24.355], [-4.865, -8.499, 24.355], [-5.912, -2.151, 24.355], [-6.698, -4.872, 24.355]]}, "work_of_adhesion_is_capped": "The calculated work to part is larger than the metal's own work of cohesion, so the work of adhesion is the latter. The work to part is the interface's, and a margin of under about 0.1 J/m² doesn't settle which would break first.", "notes_on_the_results": {"warnings": ["By PET-MAD's energies of known phases, these two would react, by 0.31 eV an atom. This is their contact before any new phase has grown."]}, "run_times": ["search of a film's placings with PET-MAD (140 atoms): 34 s on 16 vCPUs (Intel Xeon).", "r²SCAN+rVV10 relaxation of a slab, 5 runs (44 to 140 atoms): 47 to 317 s each on 16 vCPUs (AMD EPYC, Intel Xeon)."]}